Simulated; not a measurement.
{"formula": "MnScCr2Se6", "space_group": "R3", "property": "Bader charges", "method": {"name": "r²SCAN, with Bader's analysis of the density", "program": "our DFT code", "known_error": "In our tests on over 100 crystals, our DFT code's and VASP's mean charges of an element differed by 0.01 e in the median, and by about 0.3 e at most, in perchlorates, where our DFT code's match a calculation with all the electrons."}, "notes": ["A Bader charge is not an oxidation state: in a salt it's usually smaller, and in an alloy it also counts how the atoms share the space.", "Our own script averages the atoms' charges, and gives any maximum of the density on a bond between two like atoms of a non-metal or metalloid to those atoms.", "Electrons between the atoms, as in an electride, count as an atom's unless the density has a maximum there.", "The remaining notes are on the crystal's structure and ground state.", "Without a U, r²SCAN can turn an insulating sulfide or selenide with moments into a metal, as r²SCAN did GaV₄S₈ in our tests, though most such metals had no gap in HSE06 either.", "r²SCAN can give a metal moments that are too large, or that the real one lacks, and can choose the wrong order."], "caution": "The crystal's structure or ground state is in some doubt; see the notes after the results.", "values": {"mean_charges_e": {"Mn": 1.21, "Sc": 1.77, "Cr": 1.26, "Se": -0.92}, "mean_basin_volumes_Å3": {"Mn": 11.2, "Sc": 10.6, "Cr": 11.1, "Se": 28.3}}, "structure": {"cell": {"a": 6.483, "c": 17.591}, "sites": [["Mn", "3a", 0, 0, 0], ["Sc", "3a", 0, 0, 0.4991], ["Cr", "3a", 0, 0, 0.1868], ["Cr", "3a", 0, 0, 0.6845], ["Se", "9b", 0.0175, 0.3446, 0.2624], ["Se", "9b", 0.0333, 0.6841, 0.7594]], "relaxed_in": "r²SCAN", "starting_structure": "a calculated one from the Alexandria database"}, "ground_state": {"method": "r²SCAN", "program": "our DFT code", "energy_above_hull_meV_per_atom": 100, "magnetic_order": "ferromagnetic"}, "notes_on_the_results": {"notes": ["The remaining notes are on the crystal's structure and ground state.", "The Mn ions lie on a symmetry axis and, by a rough count from the net moment, may have their d level partly filled, and no run started from a Jahn–Teller distortion that alternates from ion to ion. So r²SCAN could have missed a gap that needs such a distortion, or an order of the orbitals or charges."]}, "run_times": {"this_property": ["Our DFT code, r²SCAN single point with Bader charges (10 atoms, 432 k-points, spin-polarised): 65 s on 16 vCPUs (AMD EPYC)."]}}